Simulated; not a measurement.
{"formula": "K", "space_group": "Im-3m", "property": "the thermal expansion, the Grüneisen parameter, and the volume and bulk modulus when warm", "method": {"name": "quasi-harmonic phonons, starting from the crystal as relaxed in r²SCAN", "program": "The DFT code; the learned potential PET-OMAD; the learned potential PET-MAD; the learned potential PET-OMat", "settings": {"functional": "PBEsol", "axes": false}, "run_in": "PBEsol", "by_quantity": ["bulk modulus: PBEsol, Reuss's bound at 300 K, on the crystal relaxed again in that", "Grüneisen parameter, linear thermal expansion: PBEsol, quasi-harmonic to first order, at 300 K, on the crystal relaxed again in that", "heat capacity: PBEsol, quasi-harmonic to first order, at constant pressure, with the electrons' part, if any, at 300 K, on the crystal relaxed again in that"], "in_general": "Phonons at a few wavevectors are calculated with the crystal pulled and pushed, after relaxing it in the chosen functional. Grüneisen's relation gives the expansion, at the volume of 0 K. Further anharmonicity and magnetic disorder are left out. For 50 simple crystals at 300 K, PBEsol and r²SCAN were typically 5–10% off measurement, and one time in ten a quarter off (Adachi, 2009; Corruccini and Gniewek, 1961; others). The DFT code gives the forces and stresses. Our own scripts take the compliance and the phonons by finite differences, and sum over the modes. Learned potentials, on structures that they relaxed, usually guide the choice of wavevectors and swelling.", "caveats": ["Learned potentials only chose its wavevectors and screened its stability.", "Here the full approximation takes each frequency as a straight line in the strain. In our test on seven cubic crystals, a fifth to a third of its rise over the first-order value came from that simplification.", "This first-order formula was chosen here over the full quasi-harmonic one because it matched measured expansions better, and this crystal may have been among those compared."]}, "caution": "Some of these results are doubtful; see the notes after them.", "structure": {"cell": {"a": 5.346}, "sites": [["K", "2a", 0, 0, 0]], "relaxed_in": "r²SCAN", "starting_structure": "a measured one from the Crystallography Open Database"}, "values": {"mean_linear_thermal_expansion_at_300_K_by_PBEsol_in_10⁻⁶/K": 66.4, "mean_linear_thermal_expansion_from_300_to_1000_K_by_PBEsol_in_10⁻⁶/K": null, "mean_Grüneisen_parameter_at_300_K_by_PBEsol": 1.22, "thermal_pressure_coefficient_at_300_K_by_PBEsol_in_MPa/K": 0.72, "Reuss_bulk_modulus_at_300_K_by_PBEsol_in_GPa": "3.0 (and 3.7 at 0 K without vibrations)", "heat_capacity_at_constant_pressure_at_300_K_by_PBEsol_in_J/(K·mol_of_atoms)": 27.2, "volume_at_300_K_with_vibrations_by_PBEsol_in_Å³_per_atom": "75.25 (and 70.86 without them)", "mean_linear_thermal_expansion_at_300_K_in_the_full_quasi-harmonic_approximation_by_PBEsol_in_10⁻⁶/K": 96.2, "share_of_the_positive_part_of_the_expansion_at_300_K_that_modes_with_a_negative_Grüneisen_parameter_cancel_by_PBEsol_in_%": 0}, "notes_on_the_results": {"notes": ["Thermal expansion, quasi-harmonic to first order, in the DFT code with PBEsol, after relaxing the crystal again in that method, to 70.86 Å³ per atom. The phonons are frozen waves at 14 special wavevectors, in supercells of up to 12 atoms, with the crystal pulled and pushed by up to 0.8%. The wavevectors were chosen by the learned potential PET-MAD, which gives 104 × 10⁻⁶/K for the mean coefficient, on a structure that the potential relaxed and DFT didn't. To judge by it, this set may miss the mean coefficient by 11.4 × 10⁻⁶/K.", "At 300 K the mean linear coefficient is 66.4 × 10⁻⁶/K. The mean coefficient is 63.1 at 100 K and 65.7 at 200 K. By 400 K its mean length has changed by over 1.7%, beyond which this first-order theory isn't trusted. At face value, and if the crystal stays solid, it gives 66.7 at 400 K, 67.0 at 500 K, 67.4 at 700 K, 67.9 at 1000 K, 68.4 at 1300 K and an average of 67.2 from 300 to 1000 K, which isn't counted as a result. The modes and the stiffness are kept as at 0 K, so a real crystal's coefficient usually rises further when hot.", "At 300 K the coefficient is the mean Grüneisen parameter, 1.22, times the heat capacity, 0.59 J/(K cm³), over three times the bulk modulus, 3.6 GPa by Reuss's bound, all at the volume that zero-point motion gives at 0 K. The first two multiply to the thermal pressure coefficient, by which the pressure rises at fixed volume: 0.72 MPa/K. The full quasi-harmonic approximation, which lets the crystal soften as it swells, gives 96.2 × 10⁻⁶/K, which is no surer. Here the full approximation takes each frequency as a straight line in the strain. In our test on seven cubic crystals, a fifth to a third of its rise over the first-order value came from that simplification.", "The lowest third of the modes, at 29 cm⁻¹ on average, have a Grüneisen parameter of 1.17, and add 20.9 × 10⁻⁶/K to the mean coefficient. For the middle third (53 cm⁻¹) those are 1.17 and 20.8, and for the highest (71 cm⁻¹) 1.37 and 24.2. In our test, a finer set of wavevectors typically moved such a parameter by under 0.1, but by up to 0.4, and a frequency by up to 6%. The electrons add 0.5 × 10⁻⁶/K to the mean coefficient. No mode at these wavevectors has a negative Grüneisen parameter.", "Zero-point motion changes the static crystal's volume by +0.74%, and warming to 300 K by a further +5.42%, which makes 75.25 Å³ per atom. That takes the bulk modulus from the static crystal's 3.7 GPa to 3.0. The heat capacity at 300 K is 25.4 J/(K·mol of atoms) at constant volume, and 27.2 at constant pressure. Of each, 0.5 is the electrons'.", "The calculated modes' frequencies follow, in cm⁻¹ at the volume of 0 K, with each one's Grüneisen parameter under an even pressure in brackets. At q = (1/6, 0, 0), which stands for 2.8% of the zone: 2 × 19 (0.79), 22 (1.67). At q = (1/3, 1/6, 0), which stands for 11.1% of the zone: 22 (1.27), 38 (0.81), 55 (1.44). At q = (1/2, 1/3, 0), which stands for 11.1% of the zone: 23 (1.40), 51 (0.82), 75 (1.54). At q = (1/2, 1/6, 1/6), which stands for 11.1% of the zone: 32 (1.04), 53 (1.13), 69 (1.44). At q = (2/3, 1/3, 1/6), which stands for 11.1% of the zone: 34 (0.97), 62 (1.19), 74 (1.47). At q = (1/6, 1/6, 1/6), which stands for 3.7% of the zone: 2 × 21 (1.06), 47 (1.30). At q = (1/3, 1/3, 1/6), which stands for 11.1% of the zone: 26 (1.39), 44 (1.05), 69 (1.46). At q = (1/2, 1/2, 1/6), which stands for 5.6% of the zone: 27 (1.49), 53 (1.00), 76 (1.56). At q = (1/2, 1/3, 1/3), which stands for 11.1% of the zone: 38 (1.29), 57 (1.38), 71 (1.49). At q = (1/2, 0, 0), which stands for 2.8% of the zone: 2 × 51 (0.95), 54 (1.68). At q = (2/3, 1/6, 0), which stands for 11.1% of the zone: 51 (1.18), 62 (1.00), 73 (1.37). At q = (5/6, 1/6, 1/6), which stands for 3.7% of the zone: 56 (1.01), 2 × 72 (1.22). At P, which stands for 0.9% of the zone: 3 × 59 (1.49). At q = (5/6, 0, 0), which stands for 2.8% of the zone: 71 (1.19), 2 × 71 (1.08). Here q is in the reciprocal axes of the conventional cell.", "In DFT the crystal is stable at the wavevectors that were calculated, near the volume that zero-point motion gives it. The electrons are smeared by 0.25 eV, which can hide an instability that comes from states near the Fermi level. The crystal is stable throughout the zone in the learned potential PET-MAD, on a structure that the potential relaxed and DFT didn't. But in the learned potentials PET-OMAD and PET-OMat, which relax the structure in place of DFT, the crystal has imaginary modes of 49i and 9i cm⁻¹ at rest or under a slight strain. None of the distortions that DFT tried, frozen in with nothing relaxed, lowers its energy noticeably. If it has a very soft mode after all, DFT's wavevectors miss what that adds. Left out are defects, melting and other changes of phase, and any anharmonicity beyond the modes' shift with strain. In our test the first-order coefficient in plain PBEsol was 14 to 24% too low for five soft metals, of the alkalis and the heaviest p elements."], "on_the_method": {"caveats": ["The crystal is stable throughout the zone in the learned potential PET-MAD, on a structure that the potential relaxed and DFT didn't. But in the learned potentials PET-OMAD and PET-OMat, which relax the structure in place of DFT, the crystal has imaginary modes of 49i and 9i cm⁻¹ at rest or under a slight strain.", "None of the distortions that DFT tried, frozen in with nothing relaxed, lowers its energy noticeably. If it has a very soft mode after all, DFT's wavevectors miss what that adds. Left out are defects, melting and other changes of phase, and any anharmonicity beyond the modes' shift with strain. In our test the first-order coefficient in plain PBEsol was 14 to 24% too low for five soft metals, of the alkalis and the heaviest p elements.", "For the middle third (53 cm⁻¹) those are 1.17 and 20.8, and for the highest (71 cm⁻¹) 1.37 and 24.2. In our test, a finer set of wavevectors typically moved such a parameter by under 0.1, but by up to 0.4, and a frequency by up to 6%."]}}, "run_times": {"this_calculation": ["PBEsol single point, 43 runs: from 2 s (1 atom, 5×5×5 k-mesh) to 46 s (12 atoms, 40 k-points) on 4 vCPUs (AMD EPYC), summing to 13 min.", "PBEsol relaxation, 2 runs (1 atom): 3 s (11×11×11 k-mesh, 5 steps) and 4 s (15×15×15 k-mesh, 2 steps) on 4 vCPUs (AMD EPYC).", "The learned potential PET-OMAD, relaxation, and quasi-harmonic phonons in supercells (1-atom unit cell): 15 s on 4 vCPUs (Intel Xeon).", "The learned potential PET-MAD, relaxation, and quasi-harmonic phonons in supercells (1-atom unit cell): 17 s on 4 vCPUs (Intel Xeon).", "The learned potential PET-OMat, relaxation, and quasi-harmonic phonons in supercells (1-atom unit cell): 14 s on 4 vCPUs (Intel Xeon).", "The learned potential PET-MAD, search for soft phonons and shears in small supercells, with nothing relaxed (1-atom unit cell, 11 irreducible q-points): 16 s on 4 vCPUs (Intel Xeon).", "The learned potential PET-OMat, search for soft phonons and shears in small supercells, with nothing relaxed (1-atom unit cell, 11 irreducible q-points): 12 s on 4 vCPUs (Intel Xeon).", "Together these used 56 vCPU-minutes."]}}